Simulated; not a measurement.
{"material": "amorphous La₅₄Ta₄₆ oxide", "family": "optical oxide films and glasses", "design": {"base": "La", "second": "Ta", "second_percent": 46, "third": null, "third_percent": 0, "fourth": null, "fourth_percent": 0}, "nominal_atomic_percent": {"La": 18.24, "O": 66.22, "Ta": 15.54}, "method": "One cell of this glass, which learned potentials quenched from the melt and DFT then relaxed. One cell's values scatter about the glass's. Springs kept the hot anions from pairing. So fast a quench leaves more disorder than a real glass has, and the composition may really crystallise or unmix. VASP then calculated the cells in r²SCAN+rVV10 at one k-point, without spin. A cell counts as relaxed if no force is over 0.15 eV/Å. A learned potential proposes how the ions follow a strain or a field, and directions in which it slides are pinned. That can leave one cell's modulus a fifth too high. The moduli are Voigt's averages, an upper bound. Neighbours are counted within 1.32 times the cation's usual distance to its three nearest anions, and their means are over the cations. The mean bond length averages each kind of bond's median. The formation energy is from the elements' crystals and molecules, whose runs had their own cutoff and k-meshes, with no correction. The electrons' responses are plain r²SCAN's. The spectrum is of independent electrons on a finer mesh, with the empty bands raised by HSE06's shift. Tauc's line is fitted where α is 30,000 to 200,000 per cm, and no gap is given where it ends well below the cells' lowest transitions. The index is at 633 nm, from ε∞ in a finite field, with that spectrum's dispersion.", "check_against_measurements": {"summary": "Against measurements on dense films and bulk glasses of oxides and oxynitrides, this method's mean error, and its root-mean-square error in a change, were: density 1% low and 5% (45 cases); Young's modulus 18% low and 21% (29 cases); index 1% high and 3% (34 cases); dielectric constant κ 3% low and 37% (76 cases); Tauc gap 13% low and 23% (31 cases, and 1 with no value). Over amorphous materials of all sorts, they were 1% high and 2% for 50 bond lengths, and 1% high and 13% for 53 coordination numbers. No formation energy or thermal conductivity was compared.", "properties": {"density": {"bar": "met", "least_change_taken_as_resolved": "12%"}, "Young's modulus": {"bar": "missed, with an error in a change of 21% (23% among films), against a bar of 11% and 64% for predicting no change", "least_change_taken_as_resolved": "26%"}, "refractive index": {"bar": "missed, with an error in a change of 4.1% among films, against a bar of 3.5% and 19% for predicting no change", "least_change_taken_as_resolved": "7%"}, "dielectric constant κ": {"bar": "missed, with an error in a change of 37% (45% among films), against a bar of 15% and 90% for predicting no change", "least_change_taken_as_resolved": "57%"}, "Tauc gap": {"bar": "missed, with an error in a change of 23%, against a bar of 9% and 39% for predicting no change", "least_change_taken_as_resolved": "26%"}, "mean bond length": {"bar": "missed, with an error in a change of 2.7% among films, against a bar of 2% and 22% for predicting no change", "least_change_taken_as_resolved": "4%"}, "mean coordination number": {"bar": "missed, with an error in a change of 13% (15% among films), against a bar of 10% and 69% for predicting no change", "least_change_taken_as_resolved": "17%"}}}, "known_limit": "In the comparison with measurements, five of nine films with much La or Zr had a calculated κ of 1.6 to 1.8 times the measured one, though two of LaLuO₃ had a third too little. So a rise in κ that comes from adding either may not be real.", "atoms_in_the_cell": {"La": 18, "O": 67, "Ta": 16}, "density_g_per_cm3": 7.084, "youngs_modulus_gpa": 88.412, "mean_coordination": 6.353, "mean_bond_length_angstrom": 2.253, "formation_energy_ev_per_atom": -3.454, "bulk_modulus_gpa": 82.551, "shear_modulus_gpa": 33.451, "failures": [], "structure_from_the_learned_potential": {"cubic_cell_side_angstrom": 11.565, "positions_angstrom": {"La": [[8.538, 1.762, 0.094], [1.52, 7.786, 9.19], [4.268, 10.296, 6.535], [10.011, 10.26, 2.549], [1.843, 3.499, 4.371], [5.03, 3.25, 6.289], [2.332, 11.279, 3.138], [7.79, 10.034, 5.361], [10.519, 5.374, 6.282], [2.819, 6.926, 5.754], [9.997, 1.39, 4.911], [3.979, 2.356, 0.874], [3.773, 8.562, 0.615], [1.061, 5.517, 0.881], [7.91, 3.955, 3.185], [10.037, 10.926, 8.341], [1.261, 11.36, 10.943], [6.787, 5.953, 11.537]], "O": [[8.738, 0.856, 6.842], [6.615, 7.655, 8.064], [1.497, 2.891, 8.244], [6.029, 8.39, 5.435], [3.142, 4.353, 2.233], [5.094, 5.877, 6.725], [0.484, 2.057, 5.853], [4.965, 7.39, 10.428], [0.793, 8.13, 6.616], [1.886, 11.242, 5.906], [5.861, 11.386, 5.177], [5.977, 5.293, 9.138], [11.194, 9.994, 0.609], [5.352, 10.638, 11.38], [4.019, 7.023, 2.689], [3.383, 0.494, 8.057], [3.181, 1.019, 10.758], [11.117, 7.023, 10.884], [10.963, 1.377, 0.15], [3.118, 2.186, 5.928], [4.941, 4.096, 11.186], [1.808, 1.562, 1.65], [0.59, 0.331, 8.342], [9.317, 8.28, 1.171], [3.757, 8.114, 7.675], [11.316, 6.805, 2.396], [7.534, 3.622, 10.649], [2.204, 7.223, 11.325], [2.724, 9.078, 4.999], [6.854, 2.925, 7.899], [11.485, 0.664, 3.135], [8.383, 10.902, 0.603], [9.238, 3.31, 6.068], [8.605, 6.328, 9.967], [0.438, 9.571, 3.736], [6.491, 8.245, 0.885], [3.853, 4.761, 4.737], [0.369, 3.771, 2.475], [2.46, 10.303, 1.243], [8.83, 9.158, 7.29], [2.24, 3.815, 11.039], [6.788, 1.73, 1.863], [1.133, 5.299, 5.526], [10.712, 10.652, 5.914], [8.456, 5.758, 1.719], [4.118, 3.395, 8.617], [8.279, 0.107, 3.823], [0.683, 5.307, 9.235], [9.17, 1.478, 9.294], [5.546, 10.617, 8.446], [8.286, 6.462, 6.633], [9.759, 4.093, 8.472], [4.361, 1.087, 3.041], [6.168, 10.511, 2.6], [6.38, 5.67, 4.354], [3.142, 5.871, 8.677], [9.582, 2.385, 2.321], [9.0, 8.463, 3.82], [9.449, 5.601, 4.174], [10.588, 4.383, 11.343], [11.523, 9.481, 9.714], [10.318, 6.877, 8.208], [5.672, 1.5, 10.163], [5.944, 4.654, 1.969], [6.48, 2.488, 4.502], [3.104, 9.978, 9.986], [8.898, 9.003, 9.855]], "Ta": [[6.201, 0.869, 3.489], [9.536, 6.905, 2.778], [8.568, 7.652, 8.374], [8.669, 2.53, 7.8], [4.55, 5.317, 3.024], [11.476, 2.062, 1.815], [1.722, 1.287, 7.155], [0.777, 9.679, 5.54], [4.383, 11.406, 9.677], [5.857, 3.353, 9.765], [6.729, 10.061, 0.912], [4.92, 6.84, 8.69], [10.352, 5.331, 9.82], [6.553, 6.698, 5.896], [10.301, 8.69, 11.147], [2.416, 4.15, 9.256]]}}, "structure_relaxed_by_dft": {"cubic_cell_side_angstrom": 11.488, "positions_angstrom": {"La": [[8.543, 1.805, 0.062], [1.484, 7.634, 9.131], [4.185, 10.274, 6.495], [9.97, 10.296, 2.536], [1.866, 3.421, 4.29], [5.017, 3.123, 6.143], [2.395, 11.214, 3.229], [7.748, 10.001, 5.423], [10.519, 5.346, 6.178], [2.829, 6.926, 5.539], [9.995, 1.41, 4.898], [3.961, 2.417, 0.966], [3.804, 8.555, 0.624], [1.011, 5.543, 0.941], [7.84, 3.927, 3.053], [9.907, 10.894, 8.368], [1.303, 11.228, 10.865], [6.698, 5.945, 11.382]], "O": [[8.66, 0.857, 6.789], [6.591, 7.558, 7.928], [1.638, 2.85, 8.394], [5.969, 8.334, 5.377], [3.05, 4.456, 2.205], [5.046, 5.822, 6.629], [0.471, 2.193, 5.969], [4.94, 7.415, 10.294], [0.787, 8.026, 6.541], [1.781, 11.161, 5.986], [5.806, 11.311, 5.093], [5.935, 5.255, 9.088], [11.212, 9.798, 0.688], [5.566, 10.394, 11.201], [3.894, 7.061, 2.862], [3.35, 0.453, 8.101], [3.277, 0.946, 10.811], [10.925, 6.923, 10.891], [11.041, 1.321, 0.187], [3.1, 1.988, 5.818], [4.332, 3.984, 10.696], [1.914, 1.782, 2.01], [0.548, 0.33, 8.352], [8.862, 8.5, 1.103], [3.659, 8.02, 7.578], [11.048, 7.058, 2.202], [7.17, 3.602, 10.79], [2.184, 7.185, 11.293], [2.683, 9.124, 4.916], [6.823, 2.988, 7.82], [11.477, 0.711, 3.149], [8.481, 10.94, 0.374], [9.152, 3.336, 5.947], [8.539, 6.174, 9.825], [0.392, 9.537, 3.714], [6.259, 8.033, 1.004], [3.873, 4.634, 4.665], [0.271, 3.874, 2.541], [2.5, 10.318, 1.295], [8.838, 9.074, 7.274], [1.907, 3.625, 11.205], [6.846, 1.837, 1.845], [1.168, 5.321, 5.347], [10.575, 10.6, 5.893], [8.305, 5.801, 1.652], [4.147, 3.293, 8.335], [8.275, 0.138, 3.844], [0.77, 5.227, 9.424], [9.101, 1.544, 9.226], [5.556, 10.528, 8.321], [8.284, 6.386, 6.552], [9.798, 4.032, 8.354], [4.454, 0.988, 2.942], [6.461, 10.457, 2.407], [6.321, 5.641, 4.236], [3.154, 5.772, 8.774], [9.574, 2.337, 2.34], [8.856, 8.519, 3.812], [9.39, 5.634, 4.077], [10.324, 4.198, 11.282], [11.354, 9.394, 9.676], [10.339, 6.771, 8.159], [5.691, 1.427, 9.991], [5.764, 4.6, 1.788], [6.555, 2.448, 4.433], [3.133, 9.854, 9.975], [8.748, 8.85, 9.822]], "Ta": [[6.301, 0.82, 3.396], [9.319, 6.97, 2.747], [8.546, 7.522, 8.294], [8.634, 2.558, 7.68], [4.52, 5.347, 3.0], [11.468, 2.129, 1.819], [1.724, 1.327, 7.217], [0.709, 9.617, 5.529], [4.469, 11.261, 9.671], [5.739, 3.282, 9.551], [6.987, 9.762, 0.792], [4.86, 6.789, 8.58], [10.318, 5.22, 9.78], [6.525, 6.649, 5.833], [10.202, 8.631, 11.11], [2.572, 4.049, 9.506]]}}, "run_times": ["melt and quench on the learned potential PET-MAD-S 1.6 (with VASP's single points, to correct its pressure), 6 runs (100 to 101 atoms): 8,736 to 13,187 s each on 4 vCPUs (AMD EPYC).", "r²SCAN+rVV10 relaxation in VASP, 6 runs (100 to 101 atoms): 707 to 5,110 s each on 16 vCPUs (AMD EPYC, Intel Xeon).", "r²SCAN response to a field in VASP, 4 runs (100 to 101 atoms): 2,186 to 6,195 s each on 16 vCPUs (AMD EPYC, Intel Xeon).", "r²SCAN+rVV10 force constants in VASP, 4 runs (100 to 101 atoms): 1,415 to 3,190 s each on 16 vCPUs (AMD EPYC).", "r²SCAN+rVV10 elastic constants in VASP, 6 runs (100 to 101 atoms): 1,741 to 4,252 s each on 16 vCPUs (AMD EPYC).", "HSE06 levels in VASP, 4 runs (100 to 101 atoms): 539 to 683 s each on 16 vCPUs (AMD EPYC).", "r²SCAN optical spectrum in VASP, 4 runs (100 to 101 atoms): 830 to 1,655 s each on 16 vCPUs (AMD EPYC)."]}